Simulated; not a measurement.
{"formula": "Y3VFe8", "space_group": "R3m", "property": "magnetocrystalline anisotropy and orbital moments", "method": {"name": "r²SCAN with spin–orbit coupling, in the projected form, by second variation, summed by tetrahedra, without the spins' canting", "program": "dft", "known_error": "On 20 ferromagnetic metals in our tests, given their measured structures and orders, it had the measured easy direction for 16 and the anisotropy constant within a factor of two for 10, but another order can reverse its sign. r²SCAN has no unique form for spins that can tilt. On 60 random magnets with small cells, in the DFT code but with smearing, older PAW data and coarser k-meshes, the spin–orbit part in its multicollinear form, which we trust less, differed from the projected form's by a median of 21%, and had the other sign for 6."}, "notes": ["In the calculated order, spins are parallel out to 2.61 Å, and opposed in all of the Fe4–V pairs at 2.92 Å and in all of the Fe3–V pairs at 2.99 Å. An element's sites are numbered as they come in the structure. The real crystal's pattern can be another.", "The anisotropy field is 2K/M, the magnetic hardness is √(K/μ₀M²), and the bound on the energy product is for a coercivity as large as that field.", "The anisotropy is for 0 K, and includes the dipolar energy. We haven't tested the orbital moments against measurements.", "The remaining notes are on the crystal's structure and ground state.", "r²SCAN puts the magnetic metals Cr, Fe and Co too low in energy beside many of their compounds, so one that has been made can seem unstable, most of all where that element is among its competing phases.", "r²SCAN can give a metal moments that are too large, or that the real one lacks, and can choose the wrong order."], "structure": {"cell": {"a": 5.121, "c": 25.063}, "sites": [["Y", "3a", 0, 0, 0], ["Y", "3a", 0, 0, 0.1267], ["Y", "3a", 0, 0, 0.5048], ["V", "3a", 0, 0, 0.6284], ["Fe", "3a", 0, 0, 0.3144], ["Fe", "3a", 0, 0, 0.8148], ["Fe", "9b", 0.1668, 0.8332, 0.8998], ["Fe", "9b", 0.1674, 0.8326, 0.3956]], "relaxed_in": "r²SCAN", "starting_structure": "a guess, made by putting other elements into a known structure and scaling its cell"}, "values": {"anisotropy_constant_MJ_per_m3": 0.044, "anisotropy_energy_meV_per_magnetic_atom": 0.0058, "easy_axis": "c", "direction_is_clear_of_the_k_point_error": true, "anisotropy_field_T": 0.13, "magnetic_hardness_parameter": 0.28, "bound_on_the_energy_product_kJ_per_m3": 75, "spin_magnetisation_T": 0.85, "orbital_moments_μB": {"spins along c": {"Y1": -0.006, "Y2": -0.008, "Y3": -0.005, "V": -0.039, "Fe1": 0.039, "Fe2": 0.044, "Fe3": 0.047, "Fe4": 0.048}, "spins along a": {"Y1": -0.003, "Y2": -0.009, "Y3": -0.008, "V": -0.037, "Fe1": 0.049, "Fe2": 0.049, "Fe3": 0.046, "Fe4": 0.046}}}, "ground_state": {"method": "r²SCAN", "program": "dft", "energy_above_hull_meV_per_atom": 74, "magnetic_order": "ferrimagnetic"}, "notes_on_the_results": {"notes": ["Spin–orbit coupling is added to the collinear state by second variation. In r²SCAN the spin moments within atomic spheres are Y1 −0.38, Y2 −0.52, Y3 −0.49, V −2.74, Fe1 2.67, Fe2 2.63, Fe3 2.67, Fe4 2.64 μB. The magnetic atoms are taken to be those of V, Fe1, Fe2, Fe3 and Fe4.", "The easy axis is c. Spins at right angles to it, along a, cost 0.0058 meV per magnetic atom more, so K = 0.044 MJ/m³, to within about 0.018 from the k-points and how they are summed.", "In meV per magnetic atom, the energy along a less that along c is made of +0.0030 from spin–orbit coupling in second variation with smearing, +0.0026 from removing the smearing and +0.0002 from the dipolar fields between the atoms (without a sample's shape). Half the change in each element's spin–orbit energy is Y −0.0022, V +0.0022, Fe +0.0027. That splits what two elements cause together equally between them, and would add up to the first part if second order were exact. The shares leave out what removing the smearing adds, so they are at best a rough guide to which element causes the anisotropy.", "Orbital moments are means over a site's atoms, projected on orthogonalised (Löwdin) atomic orbitals, in second variation, and positive where parallel to the atom's spin.", "The dipolar part is summed over the spin density of the run without spin–orbit coupling. It leaves out each atom's field on itself, taking an atom to be all the points that lie nearest to it. With touching spheres as the atoms, it would be +0.0001 meV per magnetic atom, in place of +0.0002.", "In its projected form, r²SCAN sees the spin density only along the direction that is being tested, so a tilt of the spins away from that direction has no exchange field. Symmetry lets the spins cant when they lie along some of these directions. The projected form leaves out the energy of that canting, which can exceed the whole anisotropy, and reverse its sign.", "The finest k-mesh has 2,048 points. The directions' energies are summed on it by tetrahedra, which have no smearing but converge more slowly with the k-mesh. The density, the spin and orbital moments and the elements' shares have a Gaussian smearing of 0.1 eV. The PAW data and the cutoff, of 561 eV, are the defaults of the DFT code."]}, "run_times": {"this_property": ["r²SCAN single point (12 atoms, 256 k-points, spin-polarised): 74 s on 4 vCPUs (Intel Xeon).", "NumPy and SciPy, dipolar sum over the spin density: 11 s on 4 vCPUs (Intel Xeon).", "r²SCAN single point with force-theorem magnetic anisotropy, continued from the converged state (12 atoms, 256 k-points, 2,048-point k-mesh for the non-self-consistent bands, spin-polarised): 13 min on 4 vCPUs (Intel Xeon).", "Together these used 56 vCPU-minutes."]}}